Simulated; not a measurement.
{"formula": "Fe", "space_group": "Im-3m", "property": "the elastic constants, and the bulk, shear and Young's moduli", "method": {"name": "small strains, starting from the crystal as relaxed in rVV10", "program": "VASP 6.6.1", "run_in": "rVV10", "as_run": ["VASP strained the relaxed crystal, in rVV10."], "in_general": "The cell is strained slightly along each independent direction, its atoms are relaxed, and the elastic constants are read from the stresses, in the ground state's own method and magnetic order. The moduli are Hill's means for a dense polycrystal at 0 K. They say how a perfect crystal gives at first, and nothing of when it yields or breaks. Our DFT code, VASP or ABINIT gives the forces and stresses, and our own scripts fit the constants to them. Outside our DFT code they also relax the atoms, and they correct VASP's stress for its cutoff."}, "notes": ["VASP strained the relaxed crystal, in rVV10."], "caution": "Some of these results are doubtful; see the notes after them.", "structure": {"cell": {"a": 2.84}, "sites": [["Fe", "2a", 0, 0, 0]], "relaxed_in": "rVV10", "starting_structure": "a measured one from the Crystallography Open Database"}, "values": {"bulk_modulus_in_GPa": null, "shear_modulus_in_GPa": null, "Young's_modulus_in_GPa": null}, "notes_on_the_results": {"notes": ["Stiffness: no reliable result. A strained cell lies 1.5 meV per atom lower than it would if its stress were linear in the strain, so the stresses give no reliable elastic constants. That can happen where a strain lets an open shell's orbitals or spins settle into another state, or where the crystal is near an instability.", "A linear fit to the stresses all the same gives, in GPa, C₁₁ = 291, C₁₂ = 156, C₄₄ = 115 (atoms relaxed under strains of about 2%). Hill's mean of those gives a bulk modulus of 201 GPa and a shear modulus of 92.8 GPa. These numbers may be far off, and don't count as results."]}, "run_times": {"this_calculation": ["The learned potential PET-OMat, finite-difference Hessian to precondition DFT's relaxation, 3 runs (1 atom): 1 s each on 4 vCPUs (AMD EPYC), summing to 3 s.", "VASP, rVV10 relaxation in a fixed cell for the elastic constants, 3 runs (1 atom, 33×33×33 k-mesh, spin-polarised, 1 step): 63 s to 4.4 min each on 16 vCPUs, summing to 9.8 min.", "Together these used 2.6 vCPU-hours."]}}